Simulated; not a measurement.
{"formula": "Hf5Ga2Bi", "space_group": "I4/mcm", "property": "optical response and colour of a metal", "method": {"name": "r²SCAN", "program": "dft", "known_error": "In our tests on 21 metals, its reflectance near 633 nm missed the measured one by 4 percentage points in the median, but by 19 to 28 in copper, TiN and AuAl₂, and in an earlier test by 38 in VN."}, "notes": ["The spectrum is that of independent particles, without local fields or spin–orbit coupling. The free electrons' damping isn't calculated, but taken as 0.1 eV. The transitions between bands are smeared by 0.1 eV, and their lifetimes, which would smooth peaks and dips, are left out.", "A reflectance is a flat surface's at normal incidence, and the colour is that of its mirror reflection in daylight. They and ε are means over polarisations. The film is free-standing and has that mean ε, and the sunlight is AM1.5G. The sphere is far smaller than the wavelength, and a value for a range is a mean over photon energy.", "The lowest plasmon is taken as the first energy at which ε₁ rises through zero with an ε₂ under 2, or under 5 if that zero is sharp. The strongest peak of energy loss can lie far higher. Over 8 eV ε₁ often grazes zero, so the plasmon can be many eV wide, and another zero could have counted. Its energy hasn't been tested against measurement."], "structure": {"cell": {"a": 7.218, "c": 12.525}, "sites": [["Hf", "4c", 0, 0, 0], ["Hf", "16l", 0.1556, 0.6556, 0.1477], ["Ga", "8h", 0.3605, 0.8605, 0], ["Bi", "4a", 0, 0, 0.25]], "relaxed_in": "r²SCAN", "starting_structure": "a calculated one from the Alexandria database"}, "values": {"unscreened_plasma_energy_of_free_electrons_eV": 2.85, "least_unscreened_plasma_energy_over_polarisations_eV": 2.38, "polarisation_of_plasmon_and_onset": "across c", "lowest_plasmon_eV": 17.18, "interband_onset_eV": null, "reflectance_percent": {"450 nm": 42, "550 nm": 45, "633 nm": 47, "650 nm": 47}, "permittivity_at_633_nm": {"ε1": 4.5, "ε2": 16}, "interband_ε2": {"0.5 eV": 70, "0.75 eV": 38, "1 eV": 27, "1.25 eV": 16, "1.5 eV": 14, "2 eV": 16, "3 eV": 13, "5 eV": 11}, "colour_CIELAB": {"L*": 73, "a*": 2, "b*": 3, "C*": 3}, "sunlight_absorbed_by_an_opaque_piece_percent": 48, "daylight_through_a_10_nm_film_percent": 30, "width_of_hyperbolic_range_eV": 0.0, "absorption_of_a_small_sphere_in_water_um2_per_um3": {"400 to 700 nm": 15, "700 to 1350 nm": 7.3}, "mean_interband_ε2_from_800_to_2500_nm": 29}, "ground_state": {"method": "r²SCAN", "program": "dft", "energy_above_hull_meV_per_atom": 39, "magnetic_order": "none"}, "notes_on_the_results": {"notes": ["The free electrons' plasma energy is 2.85 eV (3.1 across c and 2.4 along c). The plasmon is given for light polarised across c, where the crystal conducts best. That polarisation's ε₁ first rises through zero at 1.44 eV, but with an ε₂ of 15 that is too damped to count as a plasmon. The lowest zero that is sharp, or has little loss, is the plasmon at 17.18 eV.", "For light polarised across c, the ε₂ of the transitions between bands is already over 1 at 0.3 eV, the lowest energy that is looked at, so no onset is given. A clear window, in which it stays under 1 just above the plasmon, is looked for only where the plasmon lies under 5 eV.", "The absorption of a small sphere of it in water has no strong, clear peak between 0.5 and 5 eV, but rises to 45 μm² per μm³ by 5 eV. The sphere's plasmon needs ε₁ near −3.5 and a small ε₂.", "From 3.21 eV to 3.49 eV, ε₁ is negative for one polarisation and positive for another, and that is the widest of several such stretches. But to count as hyperbolic it has to be larger in size than ε₂ in both, and no such range is 0.05 eV wide. Within that stretch it comes nearest at 3.36 eV, where ε is 4.5 + 11i across c and −0.97 + 13i along c."]}, "run_times": {"this_property": ["r²SCAN single point with independent-particle optics (16 atoms, 200 k-points, 100-point k-mesh for the optics, 316 bands, k·p interpolation between the k-points): 3.8 min on 4 vCPUs (Intel Xeon)."]}}